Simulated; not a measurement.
{"formula": "Ca4AuIn3", "space_group": "P4/mmm", "property": "plasma frequency and Fermi velocity", "method": {"name": "r²SCAN", "program": "The DFT code and BoltzTraP2 26.3.1", "known_error": "In our tests on 28 metals, its plasma frequencies missed the measured ones by 13% in the median and were mostly too high, most of all in the magnets Fe and FeSn, at 1.7 and 2.6 times the measured."}, "notes": ["BoltzTraP2 interpolated the bands from 110 irreducible k-points. The sums over the Fermi surface are at 300 K, without spin–orbit coupling. The plasma frequency is Drude's, unscreened. All electrons are taken to have one mean free path λ, which isn't calculated. Correlations that make electrons heavier are left out."], "structure": {"cell": {"a": 3.72, "c": 15.599}, "sites": [["Ca", "2g", 0, 0, 0.1116], ["Ca", "2g", 0, 0, 0.3727], ["Au", "1c", 0.5, 0.5, 0], ["In", "1d", 0.5, 0.5, 0.5], ["In", "2h", 0.5, 0.5, 0.244]], "relaxed_in": "r²SCAN", "starting_structure": "a calculated one from the Alexandria database"}, "values": {"plasma_frequency_eV": 5.4, "rms_fermi_velocity_1e5_m_per_s": 7.98, "resistivity_times_mean_free_path_1e-16_ohm_m2": 14.8, "lowest_plasma_frequency_eV": 4.82, "highest_plasma_frequency_eV": 5.66, "resistivity_times_mean_free_path_along_best_axis_1e-16_ohm_m2": 13.2, "resistivity_times_mean_free_path_along_worst_axis_1e-16_ohm_m2": 19.4}, "ground_state": {"method": "r²SCAN", "program": "dft", "energy_above_hull_meV_per_atom": 23, "magnetic_order": "none"}, "notes_on_the_results": {"notes": ["The plasma frequency is 5.66 eV in the ab plane and 4.82 along c, with a root mean square of 5.40. On their own k-mesh, these sums have 0.47 states per eV and atom at the Fermi level.", "The resistivity times λ is 13.2 × 10⁻¹⁶ Ω m² in the ab plane and 19.4 along c, with a harmonic mean of 14.8."]}, "run_times": {"this_property": ["r²SCAN single point with band energies (8 atoms, 256 k-points, bands at 45 k-points): 13 s on 4 vCPUs (AMD EPYC).", "r²SCAN single point with band energies, 2 runs (8 atoms, 256 k-points): 10 s (bands at 110 k-points) and 14 s (bands at 320 k-points) on 16 vCPUs (AMD EPYC).", "BoltzTraP2, band interpolation and Boltzmann transport, 2 runs (8 atoms): 18 s (8 bands, 45 irreducible k-points) and 23 s (9 bands, 110 irreducible k-points) on 4 vCPUs (AMD EPYC).", "Together these used 10 vCPU-minutes."]}}